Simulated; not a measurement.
{"formula": "Ca2Ga2GeO7", "space_group": "P2_1", "property": "piezoelectric response", "method": {"name": "r²SCAN, from the Berry phases and stresses of strained cells, the Born charges and the vibrations at Γ, at 0 K", "program": "dft", "known_error": "In our tests of r²SCAN on three crystals like wurtzite, d₃₃ was 2 to 20% from the measured one, and a soft crystal's coefficients, or those whose electrons' and atoms' parts largely cancel, can be much further off."}, "notes": ["The coefficients are the independent ones of one domain, in Voigt's notation, with x along a and y in the plane of a and b. e is for a held strain, and d for a free crystal. Both change sign in the inverted crystal.", "The remaining notes are on the crystal's structure and ground state.", "The gap in r²SCAN is typically 20 to 30% too narrow, by our tests."], "caution": "Some of these results are doubtful; see the notes after them.", "values": {"largest_longitudinal_e_C_per_m2": null, "largest_longitudinal_d_pC_per_N": null, "largest_shear_d_pC_per_N": null, "size_of_hydrostatic_d_pC_per_N": null, "largest_longitudinal_g_mV_m_per_N": null, "largest_thickness_coupling_k2_percent": null, "largest_shear_thickness_coupling_k2_percent": null, "largest_clamped_film_e31f_C_per_m2": null, "largest_harvesting_figure_GPa": null, "e_C_per_m2": null, "d_pC_per_N": null}, "structure": {"cell": {"a": 5.183, "b": 7.878, "c": 7.905, "beta": 91.38}, "sites": [["Ca", "2a", 0.004, 0, 0.3942], ["Ca", "2a", 0.0259, 0.317, 0.0704], ["Ga", "2a", 0.4695, 0.5233, 0.8966], ["Ga", "2a", 0.497, 0.6673, 0.2558], ["Ge", "2a", 0.4519, 0.812, 0.6072], ["O", "2a", 0.1869, 0.024, 0.1109], ["O", "2a", 0.2168, 0.3074, 0.3912], ["O", "2a", 0.2901, 0.3332, 0.8206], ["O", "2a", 0.2979, 0.5661, 0.0931], ["O", "2a", 0.2815, 0.7479, 0.4204], ["O", "2a", 0.2994, 0.0097, 0.6331], ["O", "2a", 0.3025, 0.6859, 0.7609]], "relaxed_in": "r²SCAN", "starting_structure": "a calculated one from the Materials Project"}, "ground_state": {"method": "r²SCAN", "program": "dft", "energy_above_hull_meV_per_atom": 23, "magnetic_order": "none"}, "notes_on_the_results": {"notes": ["The numbers that follow are only as calculated, and are too unsure to count as results. A small error in the forces would change the coefficients e by more than a quarter, mostly through the vibration at 28 cm⁻¹. That vibration's kinetic energy is 53% O and 42% Ca.", "Piezoelectric stress coefficients, with x along a and y in the plane of a and b: e₁₄ = 0.00, e₁₆ = 0.20, e₂₁ = −0.06, e₂₂ = 0.01, e₂₃ = −0.15, e₂₅ = 0.01, e₃₄ = 0.65 and e₃₆ = 1.40 C/m². Strain coefficients, for a free crystal, as calculated but too unsure to count: d₁₄ = 5.9, d₁₆ = 36.2, d₂₁ = −0.2, d₂₂ = 0.8, d₂₃ = −1.3, d₂₅ = 0.3, d₃₄ = 55.2 and d₃₆ = 272 pC/N.", "Elastic constants, with the atoms free and no field: C₁₁ = 159, C₁₂ = 49.8, C₁₃ = 52.8, C₂₂ = 161, C₂₃ = 82.6, C₃₃ = 162, C₄₄ = 57.9, C₅₅ = 34.2, C₆₆ = 7.0, C₁₅ = 0.4, C₂₅ = 1.4, C₃₅ = −2.2 and C₄₆ = −9.4 GPa.", "The longitudinal e is largest in size along (x, y, z) = (0.49, 0.58, 0.65), at +0.85 C/m². Of that, +0.07 comes from the electrons with the atoms held, and +0.78 from the atoms' shifts, to which the vibration at 28 cm⁻¹ (53% O and 42% Ca, by kinetic energy) gives +0.70.", "The coupling k² of a plate's longitudinal thickness vibration is too unsure to count as a result, since a strain or a vibration is so soft that a small error in its stiffness would change it by more than a quarter. A shear thickness vibration's k² is too unsure to count as a result, since a small error in the forces would change it by more than a quarter.", "A clamped film's transverse coefficient e₃₁,f is too unsure to count as a result, since a small error in the forces would change it by more than a quarter.", "The strain coefficients d are too unsure to count one by one, since together they would change by more than a quarter with C₁₁, C₂₂, … C₆₆ each 1 GPa stiffer and the vibrations stiffer by their likely error. Most of that change comes from the vibrations, the lowest of which is at 28 cm⁻¹. So stiffened, the largest longitudinal d would be 13.2 pC/N, a plate's largest voltage coefficient g would be 104 mV m/N and the largest shear coefficient would be 48.4 pC/N. The hydrostatic coefficient, which is the polarisation that an equal pressure on all sides gives, is less sensitive, and is 0.7 pC/N in size. For a field along the polar axis, in whichever sense gives the larger result, the least of the three principal strain coefficients is −0.8 pC/N. That is no further from zero than its error of 0.8 pC/N, so its sign isn't settled.", "Those oversensitive figures came out as follows: the longitudinal k² 3.5%, the shear k² 44.9%, e₃₁,f 2.19 C/m², e₃₁,f²/ε 29.8 GPa, the largest longitudinal d 71.1 pC/N, a plate's largest g 312.8 mV m/N and the largest shear coefficient 272.4 pC/N."]}, "run_times": {"this_property": ["r²SCAN DFPT Γ-point phonons, permittivity and Born charges with their ground state (24 atoms, 36 k-points, further k-points of its own for the field's response): 7 s on one H100 GPU.", "r²SCAN single point with Berry-phase polarisation, 9 runs (24 atoms, 80 k-points): 9 to 37 s each on 16 vCPUs, summing to 2.5 min.", "Together these used 39 vCPU-minutes and 7 s of an H100."]}}